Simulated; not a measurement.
{"formula": "Cu3Ag5", "space_group": "P4mm", "property": "electric field gradients and quadrupole couplings", "method": {"name": "r²SCAN", "program": "dft", "known_error": "In our tests on 74 crystals, 83 quadrupole couplings of various elements lay typically 10% from the measured ones, and within 25% four times in five, though small ones can be far off."}, "caution": "Some of these results are doubtful; see the notes after them.", "structure": {"cell": {"a": 2.86, "c": 14.781}, "sites": [["Cu", "1a", 0, 0, 0], ["Cu", "1a", 0, 0, 0.4763], ["Cu", "1b", 0.5, 0.5, 0.0943], ["Ag", "1a", 0, 0, 0.2144], ["Ag", "1a", 0, 0, 0.738], ["Ag", "1b", 0.5, 0.5, 0.3567], ["Ag", "1b", 0.5, 0.5, 0.5958], ["Ag", "1b", 0.5, 0.5, 0.88]], "relaxed_in": "r²SCAN", "starting_structure": "a calculated one from the Open Quantum Materials Database"}, "values": {"sites": null}, "ground_state": {"method": "r²SCAN", "program": "dft", "energy_above_hull_meV_per_atom": 71, "magnetic_order": "none"}, "notes_on_the_results": {"notes": ["The gradients are for atoms at rest. Vzz is the tensor's principal value of largest size, in 10²¹ V/m², and η its asymmetry. C_Q is the size of eQVzz/h, for ⁶³Cu, which has spin 3/2 and Q = −220 mb (Stone, IAEA, INDC(NDS)-0833, 2021). A site's number counts its element's sites in the structure's order. None is given as a value, since a gradient at Cu didn't settle.", "The gradient at Cu1 didn't settle, since its Vzz of about +0.16 changes by 0.21 on a coarser mesh of k-points.", "The gradient at Cu2 didn't settle, since its Vzz of about −0.13 changes by 0.12 on a coarser mesh of k-points.", "The gradient at Cu3 didn't settle, since its Vzz of about +0.16 changes by 0.20 on a coarser mesh of k-points.", "Vzz at other sites: Ag1 −0.81, Ag2 −0.31, Ag3 +0.41, Ag4 +0.47, Ag5 −0.75. Vzz at Ag1, Ag2 and Ag5 is unsure, since it changes much with the k-points.", "At another element's site that isn't called unsure, a coarser mesh of k-points may change the gradient by up to a quarter, or by 0.04 × 10²¹ V/m² where it is small.", "The remaining notes are on the crystal's structure and ground state.", "Another structure of this formula, one from OQMD in space group P4/mmm, lies 25 meV per atom below the crystal."]}, "run_times": {"this_property": ["r²SCAN single point with electric field gradients (8 atoms, 3,136 k-points): 31 s on 16 vCPUs (AMD EPYC).", "r²SCAN single point with electric field gradients (8 atoms, 1,452 k-points): 44 s on 4 vCPUs (AMD EPYC).", "Together these used 11 vCPU-minutes."]}}